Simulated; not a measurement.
{"material": "amorphous Si₅₉Al₃₅B₆ oxynitride with 34% N", "family": "silicate glasses and oxynitrides", "design": {"base": "Si", "second": "B", "second_percent": 6, "third": "Al", "third_percent": 35, "fourth": null, "fourth_percent": 0, "nitrogen": 34}, "nominal_atomic_percent": {"Al": 13.81, "B": 2.37, "N": 20.58, "O": 39.96, "Si": 23.28}, "method": "One cell of this glass, which learned potentials quenched from the melt and DFT then relaxed. One cell's values scatter about the glass's. Springs kept the hot anions from pairing. So fast a quench leaves more disorder than a real glass has, and the composition may really crystallise or unmix. VASP then calculated the cells in r²SCAN+rVV10 at one k-point, without spin. A cell counts as relaxed if no force is over 0.15 eV/Å. A learned potential proposes how the ions follow a strain or a field, and directions in which it slides are pinned. That can leave one cell's modulus a fifth too high. The moduli are Voigt's averages, an upper bound. Neighbours are counted within 1.32 times the cation's usual distance to its three nearest anions, and their means are over the cations. The mean bond length averages each kind of bond's median. The formation energy is from the elements' crystals and molecules, whose runs had their own cutoff and k-meshes, with no correction. The electrons' responses are plain r²SCAN's. The spectrum is of independent electrons on a finer mesh, with the empty bands raised by HSE06's shift. Tauc's line is fitted where α is 30,000 to 200,000 per cm, and no gap is given where it ends well below the cells' lowest transitions. The index is at 633 nm, from ε∞ in a finite field, with that spectrum's dispersion.", "check_against_measurements": {"summary": "Against measurements on dense films and bulk glasses of oxides and oxynitrides, this method's mean error, and its root-mean-square error in a change, were: density 1% low and 5% (45 cases); Young's modulus 18% low and 21% (29 cases); index 1% high and 3% (34 cases); dielectric constant κ 3% low and 37% (76 cases); Tauc gap 13% low and 23% (31 cases, and 1 with no value). Over amorphous materials of all sorts, they were 1% high and 2% for 50 bond lengths, and 1% high and 13% for 53 coordination numbers. No formation energy or thermal conductivity was compared.", "properties": {"density": {"bar": "met", "least_change_taken_as_resolved": "12%"}, "Young's modulus": {"bar": "missed, with an error in a change of 21% (23% among films), against a bar of 11% and 64% for predicting no change", "least_change_taken_as_resolved": "26%"}, "refractive index": {"bar": "missed, with an error in a change of 4.1% among films, against a bar of 3.5% and 19% for predicting no change", "least_change_taken_as_resolved": "7%"}, "dielectric constant κ": {"bar": "missed, with an error in a change of 37% (45% among films), against a bar of 15% and 90% for predicting no change", "least_change_taken_as_resolved": "45%"}, "Tauc gap": {"bar": "missed, with an error in a change of 23%, against a bar of 9% and 39% for predicting no change", "least_change_taken_as_resolved": "26%"}, "mean bond length": {"bar": "missed, with an error in a change of 2.7% among films, against a bar of 2% and 22% for predicting no change", "least_change_taken_as_resolved": "4%"}, "mean coordination number": {"bar": "missed, with an error in a change of 13% (15% among films), against a bar of 10% and 69% for predicting no change", "least_change_taken_as_resolved": "17%"}}}, "caution": "Some of these results are doubtful; see the notes after them.", "atoms_in_the_cell": {"Al": 14, "B": 3, "N": 21, "O": 40, "Si": 23}, "density_g_per_cm3": 2.862, "mean_coordination": 4.1, "mean_bond_length_angstrom": 1.734, "formation_energy_ev_per_atom": -2.301, "static_dielectric_constant": 7.914, "refractive_index": 1.747, "tauc_gap_ev": 4.693, "electronic_dielectric_constant": 2.994, "hse06_gap_between_levels_at_gamma_ev": 5.022, "failures": ["It gave no elastic constants. They came out unstable, which this method's noise can cause."], "structure_from_the_learned_potential": {"cubic_cell_side_angstrom": 10.518, "positions_angstrom": {"Al": [[7.033, 3.434, 5.688], [2.667, 3.431, 0.232], [6.902, 3.515, 8.629], [1.561, 7.358, 3.764], [4.236, 2.29, 3.428], [4.116, 4.764, 8.246], [8.321, 2.874, 0.258], [9.308, 1.967, 7.744], [2.118, 0.338, 10.171], [1.466, 3.069, 6.93], [5.301, 1.5, 0.205], [0.049, 10.362, 6.181], [10.221, 2.271, 4.682], [6.896, 2.406, 3.218]], "B": [[0.102, 3.202, 2.203], [0.204, 2.335, 9.515], [3.438, 2.117, 8.732]], "N": [[8.533, 3.129, 4.361], [1.43, 7.207, 1.914], [2.874, 8.636, 3.466], [6.278, 9.85, 8.357], [5.489, 1.636, 2.139], [3.844, 3.296, 9.398], [9.295, 3.428, 1.709], [7.078, 10.48, 5.696], [5.776, 2.241, 4.749], [2.924, 1.011, 3.754], [0.941, 4.342, 2.501], [2.213, 10.202, 1.342], [2.062, 5.837, 4.649], [7.814, 0.576, 2.96], [6.248, 10.398, 0.49], [9.427, 1.647, 9.768], [0.377, 1.803, 2.717], [3.898, 0.833, 9.478], [6.941, 4.142, 2.402], [8.015, 8.346, 4.109], [9.752, 0.134, 4.453]], "O": [[6.095, 7.829, 10.105], [2.578, 1.943, 7.684], [2.365, 4.645, 7.199], [9.036, 5.815, 3.445], [6.248, 6.784, 2.695], [3.443, 9.403, 7.804], [5.204, 5.624, 0.703], [0.59, 9.235, 7.387], [4.549, 10.126, 5.161], [1.342, 2.147, 10.24], [8.949, 0.287, 7.405], [5.817, 9.347, 3.027], [0.616, 10.166, 9.647], [5.027, 1.115, 7.094], [4.103, 6.334, 9.04], [8.45, 9.403, 9.831], [6.564, 5.027, 5.206], [4.286, 5.809, 6.44], [6.682, 2.469, 10.064], [8.341, 8.529, 7.07], [7.794, 6.136, 0.75], [8.97, 6.359, 5.982], [6.669, 6.587, 7.298], [8.871, 6.56, 8.728], [10.29, 5.7, 0.258], [0.052, 7.83, 4.484], [3.465, 3.806, 3.715], [5.604, 7.521, 5.065], [1.999, 9.891, 5.637], [5.671, 4.114, 7.662], [9.751, 10.288, 1.35], [8.28, 4.254, 9.606], [2.925, 2.306, 1.563], [0.166, 3.096, 8.359], [2.245, 7.357, 6.781], [2.235, 5.065, 0.344], [3.738, 8.0, 0.686], [0.101, 1.705, 6.39], [1.131, 3.377, 5.07], [7.882, 2.884, 7.242]], "Si": [[2.101, 8.923, 7.001], [2.098, 1.088, 2.311], [2.669, 5.934, 6.188], [7.573, 9.917, 7.227], [4.705, 6.958, 10.373], [6.514, 5.601, 1.647], [8.533, 4.311, 3.051], [5.797, 6.186, 5.981], [9.172, 7.075, 4.502], [4.649, 10.449, 8.16], [6.371, 7.974, 3.722], [2.587, 8.518, 1.761], [9.674, 10.418, 10.23], [3.126, 10.002, 4.398], [1.974, 4.329, 3.928], [5.576, 0.78, 5.599], [6.787, 9.276, 9.913], [1.08, 5.706, 1.252], [6.298, 0.093, 2.121], [8.239, 6.954, 7.3], [8.104, 10.047, 4.407], [9.609, 0.563, 2.728], [8.839, 5.744, 10.118]]}}, "structure_relaxed_by_dft": {"cubic_cell_side_angstrom": 10.491, "positions_angstrom": {"Al": [[7.014, 3.428, 5.662], [2.678, 3.422, 0.241], [6.881, 3.51, 8.592], [1.554, 7.354, 3.759], [4.215, 2.294, 3.399], [4.093, 4.757, 8.214], [8.305, 2.857, 0.244], [9.289, 1.969, 7.718], [2.134, 0.332, 10.154], [1.463, 3.048, 6.901], [5.306, 1.485, 0.198], [0.049, 10.335, 6.161], [10.193, 2.266, 4.66], [6.872, 2.395, 3.205]], "B": [[0.106, 3.198, 2.189], [0.217, 2.323, 9.496], [3.439, 2.11, 8.698]], "N": [[8.505, 3.117, 4.335], [1.432, 7.197, 1.914], [2.872, 8.623, 3.471], [6.258, 9.802, 8.329], [5.465, 1.623, 2.123], [3.833, 3.288, 9.362], [9.28, 3.423, 1.681], [7.057, 10.46, 5.675], [5.758, 2.244, 4.732], [2.91, 1.022, 3.774], [0.939, 4.339, 2.499], [2.217, 10.186, 1.36], [2.041, 5.834, 4.644], [7.789, 0.567, 2.955], [6.254, 10.358, 0.484], [9.415, 1.63, 9.737], [0.369, 1.8, 2.724], [3.897, 0.824, 9.465], [6.916, 4.125, 2.389], [7.983, 8.31, 4.087], [9.73, 0.121, 4.44]], "O": [[6.081, 7.79, 10.076], [2.581, 1.925, 7.646], [2.347, 4.624, 7.185], [9.016, 5.803, 3.415], [6.2, 6.761, 2.682], [3.422, 9.381, 7.793], [5.175, 5.594, 0.693], [0.559, 9.205, 7.379], [4.534, 10.105, 5.183], [1.359, 2.134, 10.221], [8.926, 0.292, 7.388], [5.789, 9.33, 3.03], [0.638, 10.122, 9.627], [5.034, 1.131, 7.1], [4.073, 6.328, 9.003], [8.441, 9.355, 9.784], [6.545, 5.023, 5.184], [4.261, 5.797, 6.427], [6.673, 2.456, 10.02], [8.32, 8.506, 7.016], [7.773, 6.122, 0.748], [8.961, 6.325, 5.961], [6.656, 6.569, 7.289], [8.866, 6.564, 8.706], [10.274, 5.69, 0.249], [0.048, 7.827, 4.475], [3.475, 3.817, 3.725], [5.572, 7.51, 5.064], [1.976, 9.862, 5.638], [5.647, 4.112, 7.628], [9.715, 10.24, 1.346], [8.261, 4.247, 9.568], [2.915, 2.325, 1.599], [0.181, 3.087, 8.335], [2.219, 7.33, 6.796], [2.245, 5.053, 0.355], [3.728, 7.986, 0.682], [0.103, 1.7, 6.366], [1.136, 3.363, 5.05], [7.867, 2.889, 7.208]], "Si": [[2.077, 8.896, 7.006], [2.085, 1.094, 2.331], [2.644, 5.92, 6.182], [7.553, 9.894, 7.204], [4.683, 6.935, 10.341], [6.488, 5.578, 1.638], [8.509, 4.297, 3.03], [5.775, 6.171, 5.974], [9.146, 7.056, 4.479], [4.637, 10.419, 8.145], [6.337, 7.948, 3.712], [2.585, 8.505, 1.768], [9.66, 10.374, 10.195], [3.118, 9.985, 4.411], [1.975, 4.328, 3.918], [5.561, 0.797, 5.593], [6.778, 9.234, 9.879], [1.082, 5.697, 1.253], [6.279, 0.087, 2.111], [8.229, 6.935, 7.274], [8.08, 10.011, 4.395], [9.581, 0.55, 2.723], [8.822, 5.733, 10.089]]}}, "notes_on_the_results": {"known_limit": "Over the 6 cells of amorphous Si₅₉Al₃₅B₆ oxynitride with 34% N, 3 of the 14 B atoms have only two neighbours. The learned potential's fast quench often leaves such atoms, so boron's coordination here, and the properties that depend on it, needn't be a real glass's."}, "run_times": ["melt and quench on the learned potential PET-MAD-S 1.6 (with VASP's single points, to correct its pressure), 6 runs (99 to 101 atoms): 7,483 to 8,206 s each on 4 vCPUs (AMD EPYC).", "r²SCAN+rVV10 relaxation in VASP, 6 runs (99 to 101 atoms): 199 to 415 s each on 16 vCPUs (AMD EPYC, Intel Xeon).", "r²SCAN response to a field in VASP, 4 runs (99 to 101 atoms): 635 to 961 s each on 16 vCPUs (AMD EPYC).", "r²SCAN+rVV10 force constants in VASP, 4 runs (99 to 101 atoms): 461 to 685 s each on 16 vCPUs (AMD EPYC, Intel Xeon).", "r²SCAN+rVV10 elastic constants in VASP, 5 runs (99 to 101 atoms): 591 to 910 s each on 16 vCPUs (AMD EPYC, Intel Xeon).", "HSE06 levels in VASP, 4 runs (99 to 101 atoms): 92 to 183 s each on 16 vCPUs (AMD EPYC, Intel Xeon).", "r²SCAN optical spectrum in VASP, 4 runs (99 to 101 atoms): 335 to 501 s each on 16 vCPUs (AMD EPYC, Intel Xeon).", "r²SCAN+rVV10 elastic constants in VASP, with no result: 584 s on 16 vCPUs (AMD EPYC)."]}